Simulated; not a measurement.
{"material": "amorphous Ge₅₀Te₃₀Se₂₀", "nominal_atomic_percent": {"Ge": 50.0, "Se": 20.0, "Te": 30.0}, "how_its_cells_were_made": "A learned potential (a NEP) cooled 6 melts of about 100 atoms (starting temperature 1200 K) at 0.7 K/ps, under 0.3 GPa, and another, PET-MAD, annealed them. VASP, in r²SCAN+rVV10 without spin, then relaxed each glass's atoms and volume at 0 K. The melts were cooled under a load, which was chosen to bring six trial glasses near their measured densities. So fast a quench leaves more disorder than a real glass has, and the composition may really crystallise or unmix.", "cells": 6, "density": {"method": "The volume that VASP's r²SCAN+rVV10 gave after the learned potential's quench.", "known_error": "It was about 4% under the measured density in 32 chalcogenide glasses and films.", "g_per_cm3": 5.28}, "thermal_conductivity": {"method": "Calculated by the harmonic theory of Allen and Feldman, in r²SCAN+rVV10 without spin, by our plane-wave PAW DFT code. That relaxed each cell's atoms again at its volume, to 0.003 eV/Å, and found its force constants by perturbation theory, at 300 eV and Γ. They were interpolated to 4×4×4 wavevectors, with the long-ranged forces of the Born charges. Those forces are left out in cells 1, 2, 3, 5 and 6, where the filled and empty levels at that k-point, which may be a defect's, lie within 0.5 eV, and the levels there are smeared by 0.05 eV. A mode's diffusivity sums its couplings to the others by the heat flux, and we gave that sum's delta function a Gaussian's standard deviation of 0.34 to 0.36 meV, which is four spacings of the lower half of the modes. The modes have Bose–Einstein statistics, and the structure is frozen at every temperature. Anharmonicity, the long free paths of sound waves, any electrons' heat and a film's interfaces are left out.", "known_error": "It usually reads low, and it failed its check on changes. For about 35 chalcogenide glasses and films at room temperature, it gave a median of about 0.75 of the measured value, and 0.6 to 1.15 for eight in ten. Most bulk selenides read about 0.7, as did Ge₂Sb₂Te₅, the best-measured film, while one laboratory's films and two Te-rich glasses mostly read high. It followed the changes among bulk Ge–Ga–Se glasses, but among like tellurides it did worse than assuming none. Other temperatures are unchecked, and many such glasses soften or crystallise below 600 K.", "numerical_tests": "In tests on about ten chalcogenide cells, another k-point moved the value at 300 K by up to 4%, and the recommended 500 eV by about 1% at most. Leaving out the Born charges' forces lowered it by 2 to 6%. VASP's force constants, with our own sum, gave 7% more in one cell. Twice the atoms moved GeSe₂'s by −1 ± 3%.", "at_300_k_w_per_m_k": 0.187, "its_standard_error_over_the_cells": 0.005, "by_cell_at_300_k_w_per_m_k": {"1": 0.185, "2": 0.187, "3": 0.173, "4": 0.177, "5": 0.204, "6": 0.198}, "thermal_diffusivity_at_300_k_mm2_per_s": 0.134, "by_temperature_w_per_m_k": {"100 K": 0.17, "150 K": 0.18, "200 K": 0.184, "250 K": 0.186, "300 K": 0.187, "400 K": 0.188, "500 K": 0.189, "600 K": 0.189}}, "minimum_thermal_conductivity": {"method": "Cahill and Pohl's formula, for comparison, with the speeds of sound from Voigt's averages of VASP's r²SCAN+rVV10 elastic constants. For those a learned potential proposed how the ions follow a strain.", "known_error": "It reads high. For about 35 chalcogenides, the value at 300 K was a median 1.3 times the measured one, and 1.1 to 2.1 for eight in ten. Such cells' Young's moduli average about 14% under the measured ones, so the speeds are probably a little low.", "longitudinal_and_transverse_speeds_km_per_s": [2.74, 1.51], "at_300_k_w_per_m_k": 0.34, "at_high_temperature_w_per_m_k": 0.34}, "thermodynamics": {"method": "Our harmonic sums over the same r²SCAN+rVV10 modes of our DFT code, at constant volume.", "known_error": "They weren't checked against measurements. They leave out anharmonicity, expansion, the glass transition and the configurational entropy.", "heat_capacity_j_per_g_k": {"100 K": 0.208, "150 K": 0.24, "200 K": 0.254, "250 K": 0.261, "300 K": 0.266, "400 K": 0.27, "500 K": 0.272, "600 K": 0.273}, "vibrational_entropy_at_300_k_j_per_k_and_mole_of_atoms": 43.2, "zero_point_energy_mev_per_atom": 23.1}, "vibrations": {"method": "Our sums over the same harmonic r²SCAN+rVV10 modes and Allen–Feldman diffusivities of our DFT code, with the cells pooled. A participation ratio is 1 where all atoms share a mode's energy equally.", "known_error": "They weren't checked against measurements. In four cells of various glasses, VASP's wavenumbers agreed within about 5 cm⁻¹ (root mean square). So small a cell describes the lowest band poorly, and overstates a localised mode's participation ratio.", "columns": ["per cent of the modes", "their mean diffusivity in mm²/s", "per cent of the conductivity at 300 K", "their mean participation ratio at Γ", "per cent of the infrared intensity at Γ, by the Born charges of cell 4"], "by_wavenumber_per_cm": {"0 to 20": [1.4, 0.679, 7.5, 0.32, 0.7], "20 to 40": [7.9, 0.333, 20.4, 0.43, 2.5], "40 to 60": [12.2, 0.244, 23.0, 0.47, 4.9], "60 to 80": [13.8, 0.188, 20.0, 0.49, 6.8], "80 to 100": [11.5, 0.129, 11.3, 0.43, 9.2], "100 to 120": [6.8, 0.088, 4.5, 0.33, 7.1], "120 to 140": [6.4, 0.067, 3.2, 0.26, 11.4], "140 to 160": [7.2, 0.057, 3.1, 0.24, 14.2], "160 to 180": [7.8, 0.046, 2.6, 0.23, 7.8], "180 to 200": [6.8, 0.038, 1.9, 0.18, 9.5], "200 to 220": [6.5, 0.028, 1.3, 0.15, 7.6], "220 to 240": [5.1, 0.019, 0.7, 0.11, 8.6], "240 to 260": [3.4, 0.009, 0.2, 0.08, 4.3], "260 to 280": [2.5, 0.007, 0.1, 0.07, 3.9], "280 to 300": [0.7, 0.002, 0.0, 0.03, 1.5]}}, "run_times": ["r²SCAN+rVV10 relaxation, perturbation theory and Allen–Feldman sums in our DFT code, 5 runs (100 atoms): 926 to 1,140 s each on 16 vCPUs (AMD EPYC).", "r²SCAN+rVV10 relaxation, perturbation theory with a field and Allen–Feldman sums in our DFT code (100 atoms): 1,221 s on 16 vCPUs (AMD EPYC)."]}